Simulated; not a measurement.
{"property": "binding energies and charge levels of a defect pair", "host": "zinc-blende InP", "formula": "InP", "space_group": "F-43m", "defect": "P on a site of In next to Se on a site of P", "symbol": "P_In–Se_P", "method": "The defects' values and the gaps are calculated by DFT, and not measured. The main ones are the hybrid HSE06's, with r²SCAN's beside them where those were obtained. The program is the DFT code, a plane-wave PAW code, at 420 eV, with one mean-value k-point in each supercell. In every functional the cell is held at r²SCAN's lattice, and the host's sites and the distances between them are r²SCAN's. At each charge r²SCAN relaxed many starts in the small cell (sites, bonds made or broken, spins and random moves), and the best of those in the main cell. HSE06 then relaxed the best few at the charges that might be stable, with further starts where a carrier might settle on one atom. In the main cell the lowest states' energies add r²SCAN's change from that k-point to a 2×2×2 mesh. Charged cells have Kumagai and Oba's correction (Phys. Rev. B 89, 195205), by our own code, with the static permittivity. Band edges are the perfect crystal's in the same functional, a hybrid's from a coarse mesh plus r²SCAN's change to a fine one, and they aren't shifted to the measured gap. As a check of the size, r²SCAN's lowest structures were relaxed again in the large cell. There is no spin–orbit coupling, dispersion term or vibrational energy. Each run's spin is collinear and fixed. Open shells with no net spin were tried only on dangling bonds in a covalent crystal, or where some moments had turned over by themselves. Holes on separate anions were mostly tried only with parallel spins, so their net spin is undecided.", "known_error": "Against 60 measured levels of pairs, most of them in Si and none a deep one in an oxide, this method's HSE06 missed by 0.09 eV on average and by at most 0.42, so close levels or spins may be in the wrong order, and 14 of the 60 came out metastable or at or beyond a band's edge. Against 18 measured binding energies HSE06 missed by 0.21 eV on average and by at most 0.74, nearly always binding too strongly. Other functionals' values weren't checked against measurements. Levels in wide-gap oxides and nitrides are probably less sure, since they move with the share of exact exchange. The large cell moved about 95% of r²SCAN's levels and bindings by 0.09 eV or less, though it tends to move a layered host's further. Searching 61 defects again, with three times the random moves, found a lower state in HSE06 for 5 of them, by 0.2 to 0.5 eV, and at 7 of 183 stable charges.", "definitions": "The two parts are nearest neighbours of their kinds of site, and an interstitial lies beside its partner or on an atom beside it. A binding energy is the separate parts' energy less the pair's, so it's positive where they attract. At a fixed charge the parts share it in the cheapest way that their counted states allow, which may leave a hole (h⁺) or an electron (e⁻) to the crystal. At a given Fermi level each has its own stable charge, and electrons come and go at that level. A neutral defect is the lowest of its neutral state and its charged ones with their carriers given to the crystal, at the band's edge or self-trapped. Each charge has the lowest sites, shape and spin that were found for it, so a level may join states on unlike sites. Levels are thermodynamic. Stable charges, structures and unlabelled values are HSE06's. A level at or just beyond an edge is of a localised state, and may lie inside the real gap, above all where HSE06's is too narrow. Another functional's values are for the same charges, from its own valence band, and may lie outside its own gap. They're left out where no such state was obtained in it, or its lowest isn't counted. A state isn't counted if a carrier has over 30% of its weight spread on the far half of the atoms, so shallow, hydrogen-like levels are missing, and such a donor or acceptor shows as charged across the gap. Nor is one in which the host breaks down at an extreme charge, by joining its anions with more holes than the parts bring or by further atoms leaving their sites, though most that have a milder charge's shape do count, as do most pairs with v_O at +2. Such states weren't searched in full. A state's energy is its cell's less the perfect cell's, with its electrons exchanged at the valence band's top and no reservoir for its atoms. Its nearest atoms are in Å from its middle. An atom's moment is the spin in its share of the cell, which can be a neighbour's dangling bond's. A small v is a vacancy.", "notes_with_values_in_HSE06_unless_they_name_another_method": [], "band_gap_eV": {"HSE06": 1.35, "r2SCAN": 1.03}, "binding_energies": {"at_fixed_charge": [{"reaction": "P_In(+1) + Se_P(+1) → P_In–Se_P(+2)", "binding_eV": {"HSE06": -0.08, "r2SCAN": -0.06, "r2SCAN_in_the_large_cell": -0.06}}, {"reaction": "P_In(0) + Se_P(+1) → P_In–Se_P(+1)", "binding_eV": {"HSE06": 0.82, "r2SCAN": 0.73, "r2SCAN_in_the_large_cell": 0.74}}], "by_fermi_level_in_HSE06": [{"fermi_level": "the valence band's top", "reaction": "P_In(+2) + Se_P(+1) + e⁻ → P_In–Se_P(+2)", "binding_eV": {"HSE06": -1.07}}, {"fermi_level": "mid-gap", "reaction": "P_In(+2) + Se_P(+1) + 2 e⁻ → P_In–Se_P(+1)", "binding_eV": {"HSE06": 0.1}}, {"fermi_level": "the conduction band's bottom", "reaction": "P_In(0) + Se_P(+1) → P_In–Se_P(+1)", "binding_eV": {"HSE06": 0.82}}], "between_neutral_defects_in_HSE06": {"binding_eV": {"HSE06": 0.82}, "with_their_carriers_in_the_crystal": ["P_In–Se_P(+1)", "Se_P(+1)"]}}, "stable_charges_in_HSE06": [2, 1], "charge_transition_levels": [{"transition": "(+2/+1)", "above_valence_band_eV": {"HSE06": 0.19, "r2SCAN": 0.05, "r2SCAN_in_the_large_cell": 0.04}, "below_conduction_band_in_HSE06_eV": 1.16}], "levels_at_or_just_beyond_an_edge_in_HSE06": [{"transition": "(+3/+2)", "above_valence_band_eV": {"HSE06": -0.02, "r2SCAN": -0.3, "r2SCAN_in_the_large_cell": -0.3}, "below_conduction_band_in_HSE06_eV": 1.37}], "parts_alone": {"P_In": {"stable_charges_in_HSE06": [2, 1, 0], "charge_transition_levels": [{"transition": "(+2/+1)", "above_valence_band_eV": {"HSE06": 0.99, "r2SCAN": 0.7, "r2SCAN_in_the_large_cell": 0.7}, "below_conduction_band_in_HSE06_eV": 0.36}, {"transition": "(+1/0)", "above_valence_band_eV": {"HSE06": 1.08, "r2SCAN": 0.84, "r2SCAN_in_the_large_cell": 0.84}, "below_conduction_band_in_HSE06_eV": 0.27}]}, "Se_P": {"stable_charges_in_HSE06": [1], "charge_transition_levels": []}}, "states": [{"method": "HSE06, with r²SCAN's change to the finer mesh in its energy", "charge": 3, "stable_for_fermi_levels_eV": null, "net_spin_μB": 0, "structure": "One P lies on a 4-fold site of In, with 3 P at 2.23 Å and 1 Se at 2.36 Å. One Se lies 0.36 Å from a 4-fold site of P, with 1 P at 2.36 Å and 3 In at 2.93 Å. Those two atoms are 2.36 Å apart.", "energy_eV": {"HSE06": 131.683}, "of_which_Kumagai_Oba_correction_eV": 0.745}, {"method": "HSE06, with r²SCAN's change to the finer mesh in its energy", "charge": 2, "stable_for_fermi_levels_eV": [0.0, 0.19], "net_spin_μB": 1, "structure": "One P lies 0.32 Å from a 4-fold site of In, with 3 P at 2.22 Å. One Se lies on a 4-fold site of P, with 3 In at 2.68 Å and 1 P at 2.94 Å. Those two atoms are 2.94 Å apart. Its largest moments, in μB, are 0.36 on P and 0.21 on Se.", "energy_eV": {"HSE06": 131.662}, "of_which_Kumagai_Oba_correction_eV": 0.32, "nearest_atoms": ["P -0.85 0.85 0.85", "Se 0.85 -0.85 -0.85", "P -2.06 2.06 -0.56", "P -2.06 -0.56 2.06", "P 0.56 2.06 2.06", "In 2.40 -2.40 0.69", "In 2.40 0.69 -2.40", "In -0.69 -2.40 -2.40"]}, {"method": "HSE06, with r²SCAN's change to the finer mesh in its energy", "charge": 1, "stable_for_fermi_levels_eV": [0.19, 1.35], "net_spin_μB": 0, "structure": "One P lies on a 4-fold site of In, with 3 P at 2.26 Å. One Se lies 0.37 Å from a 4-fold site of P, with 3 In at 2.61 Å and 1 P at 3.15 Å. Those two atoms are 3.15 Å apart.", "energy_eV": {"HSE06": 131.851}, "of_which_Kumagai_Oba_correction_eV": 0.075, "nearest_atoms": ["P 0.91 0.91 -0.91", "Se -0.91 -0.91 0.91", "P 2.21 -0.40 -2.21", "P 2.21 2.21 0.40", "P -0.40 2.21 -2.21", "In -2.33 0.77 2.32", "In -2.33 -2.32 -0.77", "In 0.77 -2.32 2.32"], "next_state_found": {"method": "HSE06, with r²SCAN's change to the finer mesh in its energy", "higher_by_eV": {"HSE06": 0.08}, "net_spin_μB": 0, "structure": "One P lies between the sites, with 3 P at 2.25 to 2.26 Å. One Se lies on a 4-fold site of P, with 3 In at 2.65 Å. A 4-fold site of In is empty, 1.33 Å from the P and 2.46 Å from the Se. Those two atoms are 3.79 Å apart."}}, {"method": "HSE06, with r²SCAN's change to the finer mesh in its energy", "charge": 0, "stable_for_fermi_levels_eV": null, "net_spin_μB": 1, "structure": "One P lies between the sites, with 3 P at 2.33 to 2.34 Å. One Se lies on a 4-fold site of P, with 3 In at 2.65 Å. A 4-fold site of In is empty, 1.10 Å from the P and 2.47 Å from the Se. Those two atoms are 3.57 Å apart. Its largest moments, in μB, are 0.32 on P, 0.13 on P, 0.13 on P and 0.13 on P.", "energy_eV": {"HSE06": 133.512}, "of_which_Kumagai_Oba_correction_eV": 0}, {"method": "HSE06, with r²SCAN's change to the finer mesh in its energy", "charge": -1, "stable_for_fermi_levels_eV": null, "net_spin_μB": 0, "structure": "One P lies between the sites, with 2 P at 2.17 to 2.18 Å and 2 In at 2.94 to 2.95 Å. One Se lies on a 4-fold site of P, with 3 In at 2.61 to 2.65 Å and 1 P at 3.15 Å. A 4-fold site of In is empty, 1.59 Å from the P and 2.65 Å from the Se. Those two atoms are 3.15 Å apart.", "energy_eV": {"HSE06": 135.269}, "of_which_Kumagai_Oba_correction_eV": 0.102}], "search": {"charges_tried": [-1, 0, 1, 2, 3, 4, 5], "r2SCAN_relaxations_in_the_small_cell": 336, "r2SCAN_relaxations_in_the_main_cell": 35, "HSE06_relaxations": 13}, "host_crystal": {"lattice": "relaxed in r²SCAN", "primitive_cell_Å": ["2.9536 -2.9536 0.0000", "-2.9536 0.0000 -2.9536", "2.9536 2.9536 0.0000"], "atoms_Å": ["In 0.0000 0.0000 0.0000", "P 1.4768 -1.4768 -1.4768"], "static_permittivity_in_r2SCAN_xx_yy_zz": [12.7, 12.7, 12.7], "supercells": {"small": {"atoms": 64, "nearest_image_Å": 11.8}, "main": {"atoms": 216, "nearest_image_Å": 17.7, "matrix": [[-3, -6, -3], [-3, 0, 3], [-3, 0, -3]], "k_point": [0.23, -0.23, -0.25]}, "large": {"atoms": 512, "nearest_image_Å": 23.6}}}, "run_times": ["search of many r²SCAN relaxations, four at a time, in the small cell, 11 runs (64 atoms): 942 to 1,809 s each on 16 vCPUs (AMD EPYC, Intel Xeon).", "r²SCAN relaxation, in the main cell, 37 runs: 4 to 23 s each on one H100.", "HSE06 band edges, in the primitive cell (2 atoms): 10 s on 32 vCPUs (AMD EPYC).", "r²SCAN band edges, in the primitive cell, 2 runs (2 atoms): 5 to 24 s each on 32 vCPUs (AMD EPYC).", "HSE06 relaxation, in the main cell, 14 runs: 12 to 43 s each on one H100.", "r²SCAN single point, in the main cell on 2×2×2 k-points, 21 runs: 9 to 16 s each on one H100.", "r²SCAN single point, in the main cell, 9 runs: 4 to 7 s each on one H100.", "r²SCAN relaxation, in the large cell, 4 runs: 12 to 38 s each on one H100."]}